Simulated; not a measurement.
{"formula": "Fe2SbCl8", "space_group": "C2/m", "property": "relaxed structure and formation energy", "method": {"name": "r²SCAN+U+rVV10 (U = 2.5 eV on Fe)", "program": "dft", "known_error": "On oxides and halides with a U in our tests, it missed measured formation enthalpies by 0.03 eV per atom and volumes by 2% on average. Its competing phases and elements may have used any of our builds. Put on one zero, their energies agreed within 0.13 meV per atom in nine of ten, but about one magnetic run in fifty ended in another state."}, "notes": ["The values with spin–orbit coupling rest on a further run, with no atom moved and the spins started along c. All the others leave it out.", "The hull is built from a list of measured and predicted phases of these elements, in the same method. Most of those were relaxed by a learned potential and then loosely by DFT, which in a few left the potential's cell as it was.", "The energies of the metals with a U, and of O₂, F₂ and Cl₂, each have a shift that is fitted to measured formation enthalpies.", "A label such as Cl1 counts that element's sites, in the structure's order.", "The formation energy is relative to Fe's fitted energy, rhombohedral Sb and Cl₂'s fitted energy.", "Our list of phases has no other structure of this formula, so none was compared.", "Its gap is called direct or indirect in the zone of the magnetic cell, which is twice as large as the crystal's primitive cell and folds its bands.", "In our tests on five chlorides and bromides, the gap in r²SCAN with a U was up to 1.5 eV too narrow.", "r²SCAN+U+rVV10 can choose the wrong magnetic order, or give one to a crystal that really has none."], "caution": "Some of these results are doubtful; see the notes after them.", "values": {"formation_energy_eV_per_atom": -0.955, "energy_above_hull_meV_per_atom": 129, "band_gap_eV": 0.31, "gap_is_direct": false, "least_direct_gap_eV": 0.36, "density_g_per_cm3": 2.92, "volume_Å3_per_atom": 26.77, "magnetic_order": "antiferromagnetic", "kind_of_order_is_decided_in_this_method": true, "net_moment_μB_per_formula_unit": 0.0, "formation_energy_with_spin_orbit_eV_per_atom": -0.951, "band_gap_with_spin_orbit_eV": 0.31, "dimensions_of_bonding": 1, "is_polar": false, "nearest_neighbours_Å": {"Fe–Cl": 2.17, "Sb–Cl": 2.61}, "neighbours": {"Fe": "4 Cl (1 at 2.17, 1 at 2.30 and 2 at 2.32 Å) [FeCl₄ tetrahedron, angles 92 to 115°]", "Sb": "6 Cl (4 at 2.61 and 2 at 2.64 Å) [SbCl₆ octahedron, angles 80 to 100°]", "Cl1": "1 Fe at 2.30 Å and 1 Sb at 2.64 Å (Fe–Cl–Sb 123°)", "Cl2": "1 Fe at 2.17 Å", "Cl3": "1 Fe at 2.32 Å and 1 Sb at 2.61 Å (Fe–Cl–Sb 92°)"}, "shortest_distances_of_other_pairs_Å": {"Fe–Sb": 3.56}, "lowest_mixture_of_other_formulas": [{"formula": "FeCl3", "space_group": "R-3", "share_of_atoms": 0.364, "formation_energy_eV_per_atom": -1.054, "structure_is_from": "the Materials Project"}, {"formula": "SbCl3", "space_group": "Pnma", "share_of_atoms": 0.364, "formation_energy_eV_per_atom": -1.015, "structure_is_from": "the Materials Project"}, {"formula": "FeCl2", "space_group": "C2/m", "share_of_atoms": 0.273, "formation_energy_eV_per_atom": -1.217, "structure_is_from": "the Materials Project"}], "energy_above_that_mixture_meV_per_atom": 129}, "structure": {"cell": {"a": 12.993, "b": 7.312, "c": 6.219, "beta": 94.71}, "sites": [["Fe", "4i", 0.1872, 0, 0.6125], ["Sb", "2a", 0, 0, 0], ["Cl", "4i", 0.1768, 0, 0.2422], ["Cl", "4i", 0.3485, 0, 0.7358], ["Cl", "8j", 0.0874, 0.2295, 0.749]], "relaxed_in": "r²SCAN+U+rVV10 (U = 2.5 eV on Fe)", "before_relaxation": {"source": "a calculated one from the Alexandria database", "space_group": "C2/m", "cell": {"a": 14.125, "b": 8.381, "c": 6.413, "beta": 93.53}, "sites": [["Fe", "4i", 0.1752, 0, 0.6128], ["Sb", "2a", 0, 0, 0], ["Cl", "4i", 0.159, 0, 0.2585], ["Cl", "4i", 0.322, 0, 0.7223], ["Cl", "8j", 0.0888, 0.2031, 0.7571]]}}, "notes_on_the_results": {"notes": ["DFT reaches this structure both by itself and after a learned potential has taken the relaxation's first steps. No distortion of lower symmetry was looked for, except any that an order of spins or orbitals brings, so the crystal may be unstable against one.", "Through its 4 Cl, Fe shares an edge with 1 Sb, and a corner with 1 Sb. Through its 6 Cl, Sb shares edges with 2 Fe, and corners with 2 Fe.", "The strongest bonds, judged by their lengths, form chains, and the shortest contact between those is Cl–Cl at 3.64 Å.", "Occupations of the d shells' natural orbitals, out of 1 for each spin, with U = 2.5 eV on Fe: Fe, majority 1.00 × 4, 0.99 and minority 0.71, 0.16, 0.14, 0.12, 0.06.", "The electrons with a U may settle in several states, and this is the lowest that a search found in this cell.", "Spin–orbit coupling changes the gap by at most a third, and on average narrows the direct gaps by under a third of the least one, so the bands are taken not to be inverted by it."]}, "run_times": {"relaxation_and_ground_state": ["The learned potential PET-OMat, first guess at the structure, which DFT may not use (11 atoms): 7 s on 4 vCPUs (AMD EPYC).", "r²SCAN+U+rVV10 single point, 6 runs (11 atoms): from 17 s to 49 s (both of those: 30 k-points, spin-polarised) on 4 vCPUs (Intel Xeon), summing to 2.8 min.", "r²SCAN+U+rVV10 single point, 24 runs (spin-polarised): from 4 s (11 atoms, 72 k-points, light settings) to 27 s (11 atoms, 192 k-points) on 16 vCPUs, summing to 5.7 min.", "r²SCAN+U+rVV10 search for the lowest filling of the orbitals, 3 runs (9 k-points, spin-polarised, light settings): from 64 s (22 atoms) to 76 s (11 atoms) on 4 vCPUs (Intel Xeon), summing to 3.5 min.", "r²SCAN+U+rVV10 relaxation, 7 runs (spin-polarised): from 8 s (11 atoms, 30 k-points, 7 steps) to 33 s (22 atoms, 72 k-points, 5 steps) on 16 vCPUs, summing to 2.5 min.", "r²SCAN+U+rVV10 single point with band energies, 3 runs (22 atoms, spin-polarised): from 33 s (24 k-points, bands at 12 k-points) to 69 s (72 k-points, bands at 54 k-points) on 16 vCPUs, summing to 2.3 min.", "r²SCAN+U+rVV10+SOC single point with band energies, 2 runs (22 atoms, 24 k-points): 25 s (with a search for the band edges over many further k-points) and 61 s (bands at 12 k-points) on 16 vCPUs.", "Together these used 3.6 vCPU-hours."]}}